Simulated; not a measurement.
{"formula": "Hf2Ni3Ag", "space_group": "P4mm", "property": "optical response and colour of a metal", "method": {"name": "r²SCAN", "program": "dft", "known_error": "In our tests on 21 metals, its reflectance near 633 nm missed the measured one by 4 percentage points in the median, but by 19 to 28 in copper, TiN and AuAl₂, and in an earlier test by 38 in VN."}, "notes": ["The spectrum is that of independent particles, without local fields or spin–orbit coupling. The free electrons' damping isn't calculated, but taken as 0.1 eV. The transitions between bands are smeared by 0.1 eV, and their lifetimes, which would smooth peaks and dips, are left out.", "A reflectance is a flat surface's at normal incidence, and the colour is that of its mirror reflection in daylight. They and ε are means over polarisations. The film is free-standing and has that mean ε, and the sunlight is AM1.5G. The sphere is far smaller than the wavelength, and a value for a range is a mean over photon energy.", "The lowest plasmon is taken as the first energy at which ε₁ rises through zero with an ε₂ under 2, or under 5 if that zero is sharp. The strongest peak of energy loss can lie far higher. Over 8 eV ε₁ often grazes zero, so the plasmon can be many eV wide, and another zero could have counted. Its energy hasn't been tested against measurement."], "values": {"unscreened_plasma_energy_of_free_electrons_eV": 4.1, "least_unscreened_plasma_energy_over_polarisations_eV": 3.21, "polarisation_of_plasmon_and_onset": "across c", "lowest_plasmon_eV": 12.9, "interband_onset_eV": null, "reflectance_percent": {"450 nm": 47, "550 nm": 41, "633 nm": 41, "650 nm": 41}, "permittivity_at_633_nm": {"ε1": 9.5, "ε2": 13}, "interband_ε2": {"0.5 eV": 39, "0.75 eV": 27, "1 eV": 16, "1.25 eV": 11, "1.5 eV": 11, "2 eV": 12, "3 eV": 21, "5 eV": 9.4}, "colour_CIELAB": {"L*": 71, "a*": 1, "b*": -6, "C*": 6}, "sunlight_absorbed_by_an_opaque_piece_percent": 51, "daylight_through_a_10_nm_film_percent": 30, "width_of_hyperbolic_range_eV": 0.0, "absorption_of_a_small_sphere_in_water_um2_per_um3": {"400 to 700 nm": 9.2, "700 to 1350 nm": 7.7}, "mean_interband_ε2_from_800_to_2500_nm": 19}, "structure": {"cell": {"a": 3.273, "c": 8.417}, "sites": [["Hf", "1a", 0, 0, 0], ["Hf", "1b", 0.5, 0.5, 0.4606], ["Ni", "1a", 0, 0, 0.3052], ["Ni", "1a", 0, 0, 0.6213], ["Ni", "1b", 0.5, 0.5, 0.1424], ["Ag", "1b", 0.5, 0.5, 0.7968]], "relaxed_in": "r²SCAN", "starting_structure": "a calculated one from the Open Quantum Materials Database"}, "ground_state": {"method": "r²SCAN", "program": "dft", "energy_above_hull_meV_per_atom": 105, "magnetic_order": "none"}, "notes_on_the_results": {"notes": ["The free electrons' plasma energy is 4.10 eV (4.5 across c and 3.2 along c). The plasmon is given for light polarised across c, where the crystal conducts best. That polarisation's ε₁ first rises through zero at 1.38 eV, but with an ε₂ of 11 that is too damped to count as a plasmon. The lowest zero that is sharp, or has little loss, is the plasmon at 12.90 eV.", "Up to 8 eV, the mean ε₂ of the transitions between bands has a local peak of 21 at 3.4 eV. For light polarised across c, the ε₂ of the transitions between bands is already over 1 at 0.3 eV, the lowest energy that is looked at, so no onset is given. A clear window, in which it stays under 1 just above the plasmon, is looked for only where the plasmon lies under 5 eV.", "At 633 nm, depending on the polarisation, it reflects 39% across c and 45% along c, a contrast of 6 points.", "Between 0.5 and 5 eV, a small sphere of it in water absorbs with its most prominent peak at 1.34 eV, where its cross-section for each volume is 9.9 μm² per μm³ and ε is −1.5 + 11i for the polarisation that absorbs most. By 5 eV that cross-section has risen further, to 56. The sphere's plasmon needs ε₁ near −3.5 and a small ε₂.", "From 0.92 eV to 1.38 eV, ε₁ is negative for one polarisation and positive for another. But to count as hyperbolic it has to be larger in size than ε₂ in both, and no such range is 0.05 eV wide. Within that stretch it comes nearest at 1.16 eV, where ε is −8.4 + 15i across c and 6.9 + 12i along c."]}, "run_times": {"this_property": ["r²SCAN single point with independent-particle optics (6 atoms, 845 k-points, 118 bands, k·p interpolation between the k-points): 94 s on 4 vCPUs (Intel Xeon)."]}}